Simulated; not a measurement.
{"formula": "PbPaCl6", "space_group": "C2/m", "property": "Bader charges", "method": {"name": "r²SCAN+rVV10, with Bader's analysis of the density", "program": "our DFT code", "known_error": "In our tests on over 100 crystals, our DFT code's and VASP's mean charges of an element differed by 0.01 e in the median, and by about 0.3 e at most, in perchlorates, where our DFT code's match a calculation with all the electrons."}, "notes": ["A Bader charge is not an oxidation state: in a salt it's usually smaller, and in an alloy it also counts how the atoms share the space.", "Our own script averages the atoms' charges, and gives any maximum of the density on a bond between two like atoms of a non-metal or metalloid to those atoms.", "The values leave out spin–orbit coupling.", "The remaining notes are on the crystal's structure and ground state.", "Few compounds of Pa have been made, so a missing competing phase is likelier than usual.", "A partly filled 5f shell has several states in r²SCAN, and a calculation can end in one that is up to 0.1 eV per atom above the lowest, with another gap and another ranking of the magnetic orders.", "r²SCAN puts the filled 5f levels of protactinium too high and the empty ones too low, so the real gap may be much wider than r²SCAN's, as it was by 1.5 to 2 eV in our tests of three dioxides.", "The ground state's two gaps alone don't show whether spin–orbit coupling has inverted the bands.", "With spin–orbit coupling a gap in r²SCAN+rVV10 is usually too narrow, unless the bands are inverted, so it needn't be nearer the real one than the gap without.", "r²SCAN+rVV10 can choose the wrong magnetic order, or give one to a crystal that really has none."], "caution": "The crystal's structure or ground state is in some doubt; see the notes after the results.", "structure": {"cell": {"a": 6.946, "b": 10.849, "c": 6.866, "beta": 105.23}, "sites": [["Pb", "2a", 0, 0, 0], ["Pa", "2d", 0, 0.5, 0.5], ["Cl", "4i", 0.2366, 0, 0.7151], ["Cl", "8j", 0.2175, 0.333, 0.7457]], "relaxed_in": "r²SCAN+rVV10", "starting_structure": "a calculated one from the Open Quantum Materials Database"}, "values": {"mean_charges_e": {"Pb": 1.38, "Pa": 2.49, "Cl": -0.65}, "mean_basin_volumes_Å3": {"Pb": 24.4, "Pa": 19.6, "Cl": 33.6}}, "ground_state": {"method": "r²SCAN+rVV10", "program": "our DFT code", "energy_above_hull_meV_per_atom": 54, "magnetic_order": "ferromagnetic", "kind_of_order_is_decided_in_this_method": false}, "notes_on_the_results": {"notes": ["The remaining notes are on the crystal's structure and ground state.", "The ground state's moments on protactinium are the spins alone, without the orbital moments that spin–orbit coupling brings. The real moments on protactinium, and their order, may be quite different, or they may vanish.", "The magnetic order is undecided, since the lowest states are too close to rank with confidence.", "The gap depends on the order: in r²SCAN+rVV10 and on the same k-points, another state, with opposed spins and no net moment, has a gap that is 0.13 eV wider."]}, "run_times": {"this_property": ["Our DFT code, r²SCAN+rVV10 single point with Bader charges (8 atoms, 192 k-points, spin-polarised): 41 s on 16 vCPUs (Intel Xeon)."]}}